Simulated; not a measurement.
{"formula": "Ca3Cu3(AsO4)4", "space_group": "P2_1/c", "property": "Bader charges", "method": {"name": "r²SCAN+U (U = 3 eV on Cu), with Bader's analysis of the density", "program": "our DFT code", "known_error": "In our tests on over 100 crystals, our DFT code's and VASP's mean charges of an element differed by 0.01 e in the median, and by about 0.3 e at most, in perchlorates, where our DFT code's match a calculation with all the electrons."}, "notes": ["Sites are numbered by element in the order of the structure's list, and are given only where an element's atoms differ by 0.05 e or more.", "A Bader charge is not an oxidation state: in a salt it's usually smaller, and in an alloy it also counts how the atoms share the space.", "Our own script averages the atoms' charges, and gives any maximum of the density on a bond between two like atoms of a non-metal or metalloid to those atoms.", "The remaining notes are on the crystal's structure and ground state.", "In our tests on ten oxides and oxychlorides of divalent Cu, the gap in r²SCAN with a U missed measured ones by 0.4 eV on average, and was from 1.0 too narrow to 0.4 too wide.", "r²SCAN+U can choose the wrong magnetic order, or give one to a crystal that really has none."], "caution": "The crystal's structure or ground state is in some doubt; see the notes after the results.", "structure": {"cell": {"a": 9.116, "b": 5.051, "c": 16.802, "beta": 117.09}, "sites": [["Ca", "2a", 0, 0, 0], ["Ca", "4e", 0.3061, 0.0356, 0.2683], ["Cu", "2d", 0.5, 0, 0.5], ["Cu", "4e", 0.2048, 0.5234, 0.3807], ["As", "4e", 0.0375, 0.5129, 0.1591], ["As", "4e", 0.4355, 0.5096, 0.5942], ["O", "4e", 0.0332, 0.6544, 0.6436], ["O", "4e", 0.1038, 0.1515, 0.5962], ["O", "4e", 0.1482, 0.5875, 0.8513], ["O", "4e", 0.188, 0.0473, 0.7655], ["O", "4e", 0.2524, 0.5653, 0.5046], ["O", "4e", 0.4206, 0.1976, 0.9209], ["O", "4e", 0.4374, 0.6168, 0.6878], ["O", "4e", 0.5004, 0.1915, 0.6013]], "relaxed_in": "r²SCAN+U (U = 3 eV on Cu)", "starting_structure": "a measured one from the Crystallography Open Database"}, "values": {"mean_charges_e": {"Ca": 1.67, "Cu": 1.27, "As": 2.82, "O": -1.26}, "charges_of_unlike_sites_e": {"O1": -1.29, "O2": -1.27, "O3": -1.25, "O4": -1.27, "O5": -1.25, "O6": -1.23, "O7": -1.26, "O8": -1.23}, "mean_basin_volumes_Å3": {"Ca": 12.3, "Cu": 10.3, "As": 7.7, "O": 15.3}}, "ground_state": {"method": "r²SCAN+U", "program": "our DFT code", "energy_above_hull_meV_per_atom": 0, "magnetic_order": "ferrimagnetic", "kind_of_order_is_decided_in_this_method": false}, "notes_on_the_results": {"notes": ["The remaining notes are on the crystal's structure and ground state.", "The magnetic order is undecided, since the lowest states are too close to rank with confidence."]}, "run_times": {"this_property": ["Our DFT code, r²SCAN+U single point with Bader charges (52 atoms, 60 k-points, spin-polarised): 2.4 min on 16 vCPUs (AMD EPYC)."]}}